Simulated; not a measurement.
{"formula": "MoSi2O6", "space_group": "C2/c", "property": "lattice thermal conductivity", "of": {"temperature_K": 300}, "method": {"name": "harmonic phonons by finite displacements in r²SCAN+U", "program": "Our DFT code for the forces and phonopy 4.13 for the interpolation, with our own scripts for the force constants and sums", "known_error": "In our tests of r²SCAN, 11 of 136 crystals with a measured structure had an imaginary mode, and in 7 crystals whose lowest mode was at 20i to 73i cm⁻¹, VASP's lay within 9 cm⁻¹ of it."}, "notes": ["The remaining notes are on the crystal's structure and ground state.", "The gap in r²SCAN+U may be too narrow, but a U on Mo or W can also open a gap in a crystal that is really a metal.", "r²SCAN+U can choose the wrong magnetic order, or give one to a crystal that really has none."], "caution": "Some of these results are doubtful; see the notes after them.", "values": {"conductivity_W_per_m_K": null}, "structure": {"cell": {"a": 9.721, "b": 9.066, "c": 5.367, "beta": 110.74}, "sites": [["Mo", "4e", 0, 0.107, 0.25], ["Si", "8f", 0.1939, 0.4188, 0.2473], ["O", "8f", 0.1233, 0.0643, 0.6337], ["O", "8f", 0.1399, 0.2508, 0.2092], ["O", "8f", 0.1386, 0.498, 0.4642]], "relaxed_in": "r²SCAN+U (U = 2.7 eV on Mo)", "starting_structure": "a calculated one from the Alexandria database"}, "ground_state": {"method": "r²SCAN+U", "program": "our DFT code", "energy_above_hull_meV_per_atom": 85, "magnetic_order": "ferromagnetic", "kind_of_order_is_decided_in_this_method": false}, "notes_on_the_results": {"notes": ["No conductivity was calculated, since the Boltzmann equation needs every phonon to be real.", "There are imaginary modes at 1 of the 6 wavevectors that were calculated. The lowest calculated mode is 102i cm⁻¹ at Γ. It has 45% of its kinetic energy on O, 44% on Mo and 11% on Si. O moves furthest. So the crystal would distort at 0 K, unless zero-point motion prevents it. Heat can make such a structure stable, which harmonic phonons can't show.", "The remaining notes are on the crystal's structure and ground state.", "Started from a learned potential's guess instead, DFT relaxes the crystal into another form, with space group C2/c and 11.98 Å³ per atom, which is 5 meV per atom lower.", "Another structure of this formula, one from the Materials Project in space group C2/c too but with its atoms arranged differently, lies 5 meV per atom below the crystal.", "A U works against bonds between atoms of Mo or W, and favours moments in their place: in our tests with r²SCAN, it removed the pairs of MoO₂'s measured structure, and took the real La₂Mo₂O₇ from 9 to 67 meV per atom above the hull. Here such atoms have moments and lie near enough to bond, so those moments, the structure and any gap may be false, and the crystal may seem more stable than it is."]}, "run_times": {"this_property": ["Our DFT code, r²SCAN+U single point, 125 runs (spin-polarised): from 23 s (18 atoms, 128 k-points) to 2.5 min (36 atoms, 64 k-points) on 16 vCPUs (AMD EPYC), summing to 2.1 h.", "Our DFT code, PBEsol+U single point, 4 runs (18 atoms, spin-polarised): from 5 s (24 k-points, light settings) to 11 s (45 k-points) on 4 vCPUs, summing to 27 s.", "Our DFT code, PBEsol+U single point (18 atoms, 175 k-points, spin-polarised): 8 s on 16 vCPUs (AMD EPYC).", "Our DFT code, PBEsol+U search for the lowest filling of the orbitals, 2 runs (18 atoms, 12 k-points, spin-polarised, light settings): 4 to 23 s each on 4 vCPUs.", "Our DFT code, PBEsol+U relaxation (18 atoms, 45 k-points, spin-polarised, 6 steps): 18 s on 4 vCPUs (Intel Xeon 6975P-C).", "Our DFT code, PBEsol+U single point with band energies (18 atoms, 175 k-points, bands at 108 k-points, spin-polarised): 3 s on one H100 GPU.", "Our DFT code, PBEsol+U single point with band energies (18 atoms, 175 k-points, bands at 21 k-points, spin-polarised): 7 s on 16 vCPUs (AMD EPYC).", "Our DFT code, PBEsol+U DFPT permittivity and Born charges with their ground state (18 atoms, 120 k-points, 480-point k-mesh for the field's response in a reduced basis, 800-point k-mesh for the sum of the electric susceptibility, spin-polarised): 8.0 min on 16 vCPUs (Intel Xeon).", "phonopy, phonon spectrum and thermal properties from given force constants (18 atoms): 6 s on 4 vCPUs (AMD EPYC).", "phonopy, phonon density of states from given force constants (18 atoms): 3 s on 4 vCPUs (AMD EPYC).", "Together these used 36 vCPU-hours and 3 s of an H100."]}}